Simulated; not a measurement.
{"formula": "Sc9Mg3O2", "space_group": "P-3m1", "property": "surface energy and work function", "of": {"face": "(1 0 -1 0)", "termination": "half a plane of Sc, with ScMgO at 0.91 Å, 2 Sc at 1.83 Å and ScMg at 2.77 Å beneath it as cut"}, "method": {"name": "r²SCAN on a slab", "program": "dft", "known_error": "In our r²SCAN tests on four faces of Fe and Ni, work functions were 0.25 to 1.0 eV too low, and Fe's mean surface energy matched measurement; other magnets' are untested."}, "notes": ["The slab was started in the crystal's magnetic order, and no other was tried at the face.", "The surface stress is rough: in our test on one face of a metal, it went from 0.8 to 1.9 N/m with the mesh and the thickness.", "The cut leaves half of one plane on each side, and a face that ends in a whole plane can have very different values.", "The slab is bare and stoichiometric. A learned potential (PET-OMat) chose its cut and starting positions, from which r²SCAN relaxed it. A reconstruction may have been missed, and no other thickness was tried."], "caution": "The crystal's structure or ground state is in some doubt; see the notes after the results.", "values": {"surface_energy_J_per_m2": 1.32, "work_function_eV": 3.38, "tensile_surface_stress_averaged_over_directions_N_per_m": 0.2, "outer_atoms_move_out_from_slab_middle_A": {"Sc": -0.03}}, "structure": {"cell": {"a": 6.397, "c": 7.84}, "sites": [["Sc", "3e", 0.5, 0, 0], ["Sc", "6i", 0.1698, 0.8302, 0.3275], ["Mg", "1a", 0, 0, 0], ["Mg", "2d", "1/3", "2/3", 0.6643], ["O", "2d", "1/3", "2/3", 0.1584]], "relaxed_in": "r²SCAN", "starting_structure": "a calculated one from the Alexandria database", "slab": {"atoms": 56, "thickness_A": 11.1, "surface_cell": {"a": 6.4, "b": 15.68, "gamma": 90.0}}}, "ground_state": {"method": "r²SCAN", "program": "dft", "energy_above_hull_meV_per_atom": 36, "magnetic_order": "ferromagnetic", "kind_of_order_is_decided_in_this_method": false}, "notes_on_the_results": {"notes": ["The cut breaks 19.9 Sc–Mg (3.20 to 3.22 Å), 19.9 Sc–Sc (3.14 to 3.20 Å) and 8.0 Sc–O (2.23 to 2.25 Å) bonds per nm², for the two new faces together.", "Another cut of this face gives 1.35 J/m², as the mean of its two sides.", "The remaining notes are on the crystal's structure and ground state.", "The magnetic order is undecided, since the lowest states are too close to rank with confidence. DFT often gives a metal weak moments that the real one lacks, so this one's may not be real."]}, "run_times": {"this_property": ["The learned potential PET-OMat, first guess at the structure, which DFT may not use (14 atoms): 10 s on 4 vCPUs (AMD EPYC).", "The learned potential PET-OMat, screening and relaxations of candidate slabs, 3 runs (at most 96 atoms): from 60 s (1 face) to 3.5 min (13 faces) on 16 vCPUs (AMD EPYC), summing to 6.0 min.", "r²SCAN relaxation in a fixed cell, 4 runs (spin-polarised, cell with vacuum): from 63 s (28 atoms, 36 k-points, 4 steps) to 6.9 min (56 atoms, 18 k-points, 6 steps) on 16 vCPUs (AMD EPYC), summing to 17 min.", "r²SCAN single point, 9 runs (spin-polarised): from 74 s (28 atoms, 81 k-points, cell with vacuum) to 5.4 min (42 atoms, 81 k-points, cell with vacuum) on 16 vCPUs, summing to 33 min.", "r²SCAN single point, 2 runs (14 atoms, 9×9×9 k-mesh, spin-polarised): 93 s to 1.8 min each on 4 vCPUs.", "r²SCAN single point (14 atoms, 1,215 k-points, spin-polarised): 11 s on one H100 GPU.", "Together these used 15 vCPU-hours and 11 s of an H100.", "These runs were for 4 cuts of its faces together."]}}